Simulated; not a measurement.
{"formula": "Sr(OH)2", "space_group": "Pnma", "property": "point defect", "of": {"defect": "interstitial O"}, "method": {"name": "r²SCAN supercell at one k-point, searched from several starting structures in PBEsol, corrected for its size, and set against HSE06's band edges", "program": "VASP 6.6.1, with our DFT code for the band edges and the permittivity, and pydefect 0.10.1 for the correction"}, "notes": ["Charges from +4 to −2 were calculated, in a supercell of 80 atoms whose images lie 9.9 Å apart. There, at one mean-value k-point, away from Γ, VASP relaxed 24 defect structures with PBEsol, and then, with r²SCAN, the best at each charge that the defect held. A relaxation stops, often at its first step in the second functional, once it is predicted to gain under 4 meV more in the first or 8 meV in the second, and that gain is counted. One that runs out of steps may have up to 50 meV left. The size correction (after Kumagai and Oba) uses a static permittivity of 8.8 to 9.6 by axis.", "Each charge's spin was chosen at a k-point that splits degenerate levels, and in PBEsol unless another came close there, so a higher one may be the true one. Only its likeliest places were calculated, so a lower one may have been missed. Only the nearest neighbours are listed, so longer bonds may be left out.", "The remaining notes are on the crystal's structure and ground state.", "The gap in r²SCAN is typically 20 to 30% too narrow, by our tests."], "caution": "Some of these results are doubtful; see the notes after them.", "structure": {"cell": {"a": 9.833, "b": 3.915, "c": 6.041}, "sites": [["Sr", "4c", 0.1602, 0.25, 0.102], ["O", "4c", 0.3737, 0.25, 0.8706], ["O", "4c", 0.3939, 0.25, 0.3473], ["H", "4c", 0.4093, 0.25, 0.1885], ["H", "4c", 0.4717, 0.25, 0.8718]], "relaxed_in": "r²SCAN", "starting_structure": "a calculated one from the Materials Project"}, "values": {"stable_charges": null, "transition_levels": null, "formation_energy_with_fermi_level_at_valence_band_top_eV": null, "formation_energy_with_fermi_level_in_mid_gap_eV": null}, "ground_state": {"method": "r²SCAN", "program": "our DFT code", "energy_above_hull_meV_per_atom": 0, "magnetic_order": "none"}, "notes_on_the_results": {"notes": ["The band edges are HSE06's, by our DFT code, 5.9 eV apart. Aligned by the mean electrostatic potential, HSE06's valence-band top lies 0.83 eV below r²SCAN's, and its conduction-band bottom 0.34 eV above r²SCAN's, whose gap is 4.75 eV with the supercell's settings. Unless it is said below, a deep level stays put while those edges move, so its depth changes by that edge's shift.", "The defect's levels aren't settled, since at a charge of +4 and +2 a run didn't finish or didn't settle.", "The study goes on without counting those runs of the defect, so none of the numbers below is settled. As the Fermi level rises through the gap, the defect's charge goes from +3 to +1, then 0, then −2. (+3/+1) lies 0.55 eV above the valence-band top and 5.37 eV below the conduction-band bottom. It takes more than one electron at once, but there the charge +2 lies 0.06 eV higher, so near that a negative U isn't shown. (+1/0) lies 1.60 eV above the valence-band top and 4.32 eV below the conduction-band bottom. (0/−2) lies 3.08 eV above the valence-band top and 2.83 eV below the conduction-band bottom. It takes more than one electron at once, but there the charge −1 lies 0.09 eV higher, so near that a negative U isn't shown.", "At a charge of −2, it has 5 H at 1.57 to 1.78 Å, and 4 H atoms have moved 0.8 to 0.9 Å towards it. At a charge of 0, it has 1 H at 1.25 Å and 1 O at 1.48 Å, and one H atom has moved 1.1 Å off its site. At a charge of +1, with one unpaired electron and 92% of the atoms' spin on two O, it has 1 O at 1.35 Å, and one H atom has moved 1.3 Å off its site. At a charge of +3, with one unpaired electron and 93% of the atoms' spin on three O, it has 2 O at 1.33 to 1.40 Å, and one H atom has moved 1.8 Å away from it.", "Formation energy, not settled: 1.89 eV with the Fermi level in mid-gap (−0.79 eV at the valence-band top and −3.78 eV at the conduction-band bottom), under the conditions of growth that favour the defect most, with a chemical potential, counted from the element at 0 K, of −1.10 eV for O, in equilibrium with O₂ gas at 1000 K and 1 bar. Under the conditions that favour it least, it costs 1.40 eV more. Where the energy is below zero, the defect would form until it had moved the Fermi level.", "At a charge of −2 the defect can capture a hole from the valence-band top, which frees 3.00 eV. Its luminescence isn't settled, since its levels aren't, so these numbers are only for information. The atoms then move, by 2.7 amu^½ Å in mass-weighted distance, and give 1.50 eV to phonons, so the emission peaks at 1.50 eV. Of that relaxation, 0.53 eV is the correction for the cell's size, mostly for the ions' polarisation beyond it. The motion and its forces are only those within the cell. By the forces that set off that motion, the phonons' mean energy is 117 meV, and so the Huang–Rhys factor is 13. That makes the band 0.98 eV wide at half its height in the cold, and 1.00 eV at 300 K. The two states' parabolas cross 0.38 eV up, which is the classical barrier to capture without light. Any error in HSE06's gap passes into these energies. This capture is at the level (−1/−2), 3.00 eV above the valence-band top and 2.92 eV below the conduction-band bottom. That isn't among the levels above, since the state at a charge of −1 misses being stable by 0.09 eV where it comes nearest. In that state, with one unpaired electron and 71% of the atoms' spin on one O, it has 3 H at 1.69 to 1.82 Å, and 2 H atoms have moved 0.7 to 0.8 Å off their sites.", "At a charge of +4 and +2 at least one starting structure didn't settle, or rearranged the whole cell, and is left out.", "The remaining notes are on the crystal's structure and ground state.", "An estimate puts this formula's other structure higher. It rests on a stored DFT result in ABINIT's r²SCAN, shifted by a fit to the scale of our DFT code's r²SCAN. Only the shift depends on a structure that a learned potential relaxed."], "on_the_method": {"known_error": "This sort of defect wasn't checked systematically, but donors' levels deeper than 0.1 eV were 0.4 eV from measured ones on average, and anion vacancies' 0.6 eV; formation energies were 0.5 eV off for Schottky and Frenkel pairs, nearly all in halides, and a like calculation of neutral oxygen vacancies was 0.8 eV off."}}, "run_times": {"this_property": ["Our DFT code, r²SCAN single point (20 atoms, 40 k-points): 6 s on 4 vCPUs (Intel Xeon).", "Our DFT code, HSE06 single point with band energies (20 atoms, 30 k-points, bands at 2 k-points): 36 s on 16 vCPUs (AMD EPYC).", "Our DFT code, r²SCAN single point with band energies (20 atoms, 96 k-points, bands at 4 k-points): 15 s on 4 vCPUs (Intel Xeon).", "Our DFT code, r²SCAN DFPT Γ-point phonons, permittivity and Born charges with their ground state (20 atoms, 40 k-points, further k-points of its own for the field's response): 32 s on 16 vCPUs (AMD EPYC).", "pydefect, finite-size charge corrections, 37 runs: 1 to 4 s each on 4 vCPUs, summing to 79 s.", "Its runs, timed or not, include those on the perfect crystal, and any on an element, but not those behind its hull of competing phases."]}}